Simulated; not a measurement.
{"formula": "K3Co2Cl2F5", "space_group": "Imm2", "property": "refractive index and optical absorption", "method": {"name": "r²SCAN+U by independent particles, moved to HSE06's gap, without excitons, local fields, phonons or spin–orbit coupling", "program": "dft", "known_error": "We have no test on magnets, and in our tests on 54 other crystals with direct gaps over 1.2 eV, it missed the refractive index measured below the gap by 3% on average."}, "notes": ["In a magnet one shift for all transitions is crude, and those within an ion's own shell, which colour many such crystals, are missing.", "The onsets share the error of HSE06's gap. In our tests on 44 magnetic insulators of 3d metals, HSE06 missed the measured gap, mostly an edge of absorption, by 0.7 eV on average, and was usually too wide.", "The remaining notes are on the crystal's structure and ground state.", "In our tests on five chlorides and bromides, the gap in r²SCAN with a U was up to 1.5 eV too narrow. We have tested no fluoride, whose gap may be several eV too narrow.", "r²SCAN+U can choose the wrong magnetic order, or give one to a crystal that really has none.", "With a U, an order of the d orbitals can distort a crystal far more than it really does."], "caution": "Some of these results are doubtful; see the notes after them.", "values": {"refractive_index_at_long_wavelengths": 1.57, "electronic_permittivity": 2.47, "refractive_index_at_589_nm": 1.59, "refractive_index_at_589_nm_by_polarisation": {"along a": 1.57, "along b": 1.61, "along c": 1.57}, "birefringence_at_long_wavelengths": 0.036, "birefringence_at_589_nm": 0.039, "abbe_number": 60, "onset_of_direct_absorption_at_1_per_μm_eV": 5.62, "onset_above_band_gap_eV": 0.6, "onset_of_direct_absorption_at_10_per_μm_eV": 6.67, "direct_absorption_at_589_nm_per_μm": 0, "efficiency_of_an_ideal_solar_cell_0.5_μm_thick_by_direct_absorption_percent": 0.0}, "structure": {"cell": {"a": 4.181, "b": 23.121, "c": 4.182}, "sites": [["K", "2a", 0, 0, 0], ["K", "4d", 0, 0.1672, 0.0059], ["Co", "4d", 0, 0.4131, 0.0049], ["Cl", "4d", 0, 0.3087, 0.0042], ["F", "2b", 0, 0.5, 0.0097], ["F", "4d", 0, 0.0841, 0.5042], ["F", "4d", 0, 0.4159, 0.505]], "relaxed_in": "r²SCAN+U (U = 2.3 eV on Co)", "starting_structure": "a calculated one from the Alexandria database"}, "ground_state": {"method": "r²SCAN+U", "program": "dft", "energy_above_hull_meV_per_atom": 8, "magnetic_order": "antiferromagnetic"}, "notes_on_the_results": {"notes": ["Every transition is moved up by 1.15 eV, which makes the least direct gap 5.02 eV, as in HSE06. That is also its band gap.", "The transition across r²SCAN+U's least direct gap is forbidden or nearly so: its Kane energy 2|p|²/m is under 0.01 eV. The first transition at that point whose mean Kane energy is 1 eV or more lies 3.03 eV higher.", "Direct absorption that is under 1 per μm, but can still matter in a thick piece, begins at the least direct gap of 5.02 eV.", "Some polarisation reaches 1 per μm at 5.06 eV, but from 5.18 to 5.59 eV none does, and only at 6.08 eV do they all. By axis, it is first reached at 6.06 eV along a, 5.06 eV along b and 6.07 eV along c. In between, the strongest absorption falls back to 0.00 per μm, at 5.35 eV.", "Up to 12 eV, the mean ε₂, smoothed by 0.1 eV, has peaks of 0.80 at 6.8 eV, 1.1 at 7.5 eV and 2.9 at 10.7 eV.", "A weaker band lies below the main absorption, and the onset at 1 per μm may be either's.", "The remaining notes are on the crystal's structure and ground state.", "The crystal's structure is within 0.1 Å of space group I4/mmm.", "The crystal's relaxation began in space group I4/mmm with 12 atoms in the primitive cell, and didn't keep that symmetry."]}, "run_times": {"this_property": ["HSE06 single point with band energies (24 atoms, 16 k-points, bands at 5 k-points, spin-polarised): 2.1 min on 16 vCPUs (Intel Xeon).", "r²SCAN+U single point with independent-particle optics (24 atoms, 112 k-points, 212 bands, k·p interpolation between the k-points, spin-polarised): 4.3 min on 16 vCPUs (Intel Xeon).", "r²SCAN+U single point with independent-particle optics (24 atoms, 112 k-points, 1 k-point for the optics, 65 empty bands, spin-polarised): 8.2 min on 16 vCPUs (Intel Xeon).", "Together these used 3.9 vCPU-hours."]}}